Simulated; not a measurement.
{"material": "amorphous Si₆₉H₃₁ at 1.891 g/cm³", "nominal_atomic_percent": {"H": 31.0, "Si": 69.0}, "how_its_cells_were_made": "Learned potentials (NEPs) cooled 6 melts of about 129 atoms (starting temperature 2000 to 2600 K) at 4.4 to 79 K/ps, at the stated density. Of several coolings of each, the amorphous one of lowest energy was annealed by the learned potential PET-MAD. The amorphous ones were 6 from NEP89. VASP, in r²SCAN+rVV10 without spin, then relaxed each glass's atoms at 0 K. Springs hindered gas molecules from forming while it was hot. The density is an input. So fast a quench leaves far more dangling bonds than a real film has, and the composition may really crystallise or unmix.", "cell": "Number 4 of 6. One cell's values scatter about the glass's.", "atoms_in_the_cell": {"H": 40, "Si": 89}, "structure": {"method": "A learned potential's quench, last relaxed in r²SCAN+rVV10 by our DFT code.", "cubic_cell_side_angstrom": 13.065, "positions_angstrom": {"H": [[0.63, 4.38, 6.2], [3.86, 2.28, 8.06], [4.16, 4.77, 10.19], [8.05, 5.38, 3.29], [1.84, 11.24, 10.28], [3.35, 1.94, 10.52], [5.8, 1.05, 9.3], [0.97, 1.69, 12.06], [3.77, 2.64, 2.96], [8.32, 3.84, 6.06], [3.73, 12.96, 9.48], [1.67, 5.52, 4.88], [1.41, 6.55, 9.18], [1.08, 11.38, 8.33], [1.15, 3.16, 4.24], [9.42, 10.22, 5.17], [12.4, 2.13, 7.37], [2.36, 7.92, 10.42], [6.7, 3.23, 8.37], [8.28, 12.33, 9.4], [10.28, 4.75, 3.88], [11.35, 11.24, 5.32], [10.45, 5.96, 11.77], [1.03, 3.75, 8.45], [8.83, 7.52, 3.95], [12.31, 12.99, 8.67], [5.47, 4.94, 7.27], [4.47, 11.3, 6.01], [4.67, 7.66, 10.85], [4.25, 4.15, 1.68], [1.47, 1.01, 5.06], [6.71, 10.46, 12.79], [12.27, 8.73, 10.46], [11.7, 2.19, 9.52], [1.55, 4.33, 10.44], [0.96, 11.92, 12.41], [10.21, 0.41, 8.56], [12.68, 10.92, 9.79], [12.78, 12.67, 6.62], [11.57, 2.8, 11.78]], "Si": [[7.23, 2.86, 5.71], [1.98, 10.48, 7.59], [10.05, 6.86, 7.05], [3.38, 9.87, 12.59], [2.1, 8.54, 4.71], [3.84, 1.15, 3.12], [6.02, 8.67, 2.37], [10.63, 7.45, 1.38], [1.48, 6.34, 1.8], [5.25, 7.0, 0.79], [4.79, 5.75, 4.42], [5.22, 0.16, 12.17], [3.04, 11.67, 5.84], [11.68, 8.85, 4.1], [9.55, 8.54, 3.13], [10.81, 12.49, 2.28], [8.78, 0.6, 8.93], [7.1, 0.34, 0.48], [9.74, 6.82, 9.47], [11.77, 12.64, 5.54], [8.04, 4.48, 0.19], [2.94, 0.9, 5.32], [2.47, 6.35, 3.94], [10.96, 3.09, 10.44], [7.52, 2.3, 3.46], [7.92, 11.1, 0.34], [3.98, 9.76, 8.6], [11.48, 9.33, 0.33], [4.69, 10.64, 2.7], [12.57, 0.49, 3.56], [10.71, 4.68, 7.54], [8.5, 2.17, 12.86], [11.62, 4.11, 1.07], [5.14, 4.1, 11.11], [10.48, 2.11, 1.09], [11.66, 4.69, 3.3], [6.16, 0.59, 2.72], [8.0, 0.87, 6.71], [4.24, 7.55, 7.84], [3.42, 2.78, 6.72], [7.39, 4.37, 2.41], [12.76, 2.83, 4.27], [7.04, 3.71, 9.74], [7.86, 7.84, 6.46], [6.53, 7.42, 8.41], [5.19, 12.83, 9.79], [6.23, 7.7, 4.57], [0.97, 8.45, 6.78], [4.8, 9.15, 10.77], [9.66, 1.3, 3.23], [11.46, 0.23, 0.2], [2.97, 7.66, 0.41], [11.59, 2.84, 6.34], [10.41, 10.17, 8.11], [2.56, 10.65, 3.78], [9.79, 10.36, 12.09], [1.68, 4.32, 7.24], [5.92, 11.08, 8.35], [10.08, 1.17, 5.59], [8.67, 10.15, 6.47], [2.07, 6.59, 7.85], [4.22, 8.05, 5.59], [8.75, 2.31, 10.54], [0.93, 11.93, 2.63], [6.54, 11.62, 3.88], [1.66, 7.27, 11.57], [0.8, 4.38, 0.38], [2.42, 0.23, 1.43], [0.0, 8.92, 11.72], [5.22, 5.15, 2.21], [5.23, 4.09, 6.06], [7.02, 11.8, 6.29], [11.61, 11.85, 9.32], [12.42, 6.9, 2.87], [3.95, 2.19, 11.87], [4.08, 11.79, 0.64], [0.6, 5.23, 11.17], [6.95, 9.4, 9.65], [11.54, 5.21, 9.69], [7.89, 10.13, 2.51], [11.64, 8.65, 6.57], [1.91, 2.18, 0.05], [10.58, 12.43, 11.36], [9.34, 9.13, 10.06], [1.45, 10.75, 11.62], [12.1, 10.49, 2.35], [6.45, 5.8, 12.11], [10.11, 5.58, 0.11], [7.56, 5.98, 9.94]]}}, "density": {"method": "It's an input.", "g_per_cm3": 1.89}, "pressure": {"method": "The static pressure at that density, in r²SCAN+rVV10 by our DFT code.", "known_error": "It was within 1.5 GPa of VASP's in 19 films. It depends on the quench, and isn't a prediction of a deposited film's stress.", "gpa": -1.2}, "thermal_conductivity": {"method": "Calculated by the harmonic theory of Allen and Feldman, in r²SCAN+rVV10 without spin, by our plane-wave PAW DFT code. That relaxed the cell's atoms again at its volume, to 0.003 eV/Å, and found its force constants by perturbation theory, at 500 eV and the k-point (¼, ¼, ¼). They were interpolated to 4×4×4 wavevectors. The long-ranged forces of the Born charges are left out in this cell, where the filled and empty levels at that k-point, which may be a defect's, lie within 0.5 eV, and the levels there are smeared by 0.05 eV. A mode's diffusivity sums its couplings to the others by the heat flux, and we gave that sum's delta function a Gaussian's standard deviation of 1 meV, which is four spacings of the lower half of the modes. The modes have Bose–Einstein statistics, and the structure is frozen at every temperature. Anharmonicity, the long free paths of sound waves, any electrons' heat and a film's interfaces are left out.", "known_error": "It failed its check, and can read far too low. For 17 films of silicon nitride, silicon and carbon at room temperature, it gave a median 0.7 of the measured value, and 0.4 to 1.0 for eight in ten. It told them apart no better than one constant does. Hydrogenated silicon came out at a third of the measured value, and a bulk diamond-like carbon at under a tenth. Three carbon films read 0.8 to 1.5 at room temperature, and 0.4 to 0.9 at 100 K.", "cautions": ["Some of these results are doubtful; see the notes after them."], "at_300_k_w_per_m_k": 0.514, "along_x_y_and_z_at_300_k_w_per_m_k": [0.486, 0.561, 0.494], "by_temperature_w_per_m_k": {"100 K": 0.326, "150 K": 0.412, "200 K": 0.463, "250 K": 0.494, "300 K": 0.514, "400 K": 0.536, "500 K": 0.548, "600 K": 0.555}, "notes_on_the_results": {"cautions": ["In this cell, halving or doubling the Gaussian changes the value at 100 K by 13%."]}}, "run_times": ["r²SCAN+rVV10 relaxation, perturbation theory and Allen–Feldman sums in our DFT code (129 atoms): 2,039 s on 16 vCPUs (AMD EPYC)."]}